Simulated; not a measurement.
{"formula": "Ni3Ga2Al2", "space_group": "R-3m", "property": "electric field gradients and quadrupole couplings", "method": {"name": "r²SCAN", "program": "our DFT code", "known_error": "In our tests on 74 crystals, 83 quadrupole couplings of various elements lay typically 10% from the measured ones, and within 25% four times in five, though small ones can be far off."}, "notes": ["The gradients are for atoms at rest. Vzz is the tensor's principal value of largest size. A coupling is the size of eQVzz/h, for the isotope's tabulated quadrupole moment Q (Stone, IAEA, INDC(NDS)-0833, 2021). A site's number counts its element's sites in the structure's order."], "caution": "Some of these results are doubtful; see the notes after them.", "structure": {"cell": {"a": 4.031, "c": 19.341}, "sites": [["Ni", "3a", 0, 0, 0], ["Ni", "6c", 0, 0, 0.2538], ["Ga", "6c", 0, 0, 0.1292], ["Al", "6c", 0, 0, 0.3793]], "relaxed_in": "r²SCAN", "starting_structure": "a calculated one from the Alexandria database"}, "values": {"sites": {"Ni1": {"Vzz_1e21_V_per_m2": 2.22, "asymmetry": 0.0, "isotope": "61Ni", "quadrupole_coupling_size_MHz": 8.7, "highest_NQR_line_MHz": 4.35}, "Ni2": {"Vzz_1e21_V_per_m2": -0.3, "asymmetry": 0.0, "isotope": "61Ni", "quadrupole_coupling_size_MHz": 1.17, "highest_NQR_line_MHz": 0.585}, "Ga": {"Vzz_1e21_V_per_m2": -5.13, "asymmetry": 0.0, "isotope": "69Ga", "quadrupole_coupling_size_MHz": 21.2, "highest_NQR_line_MHz": 10.6}, "Al": {"Vzz_1e21_V_per_m2": 1.89, "asymmetry": 0.0, "Vzz_axis": "along c (towards a neighbouring Ni)", "isotope": "27Al", "quadrupole_coupling_size_MHz": 6.7, "highest_NQR_line_MHz": 2.01}}}, "ground_state": {"method": "r²SCAN", "program": "our DFT code", "energy_above_hull_meV_per_atom": 35, "magnetic_order": "none"}, "notes_on_the_results": {"notes": ["By Löwdin's projections, Al's p orbital along the axis of Vzz holds 0.69 electrons, and the two across it 0.83 each on average. These counts move charge from anions to cations, so they compare only between sites with like neighbours, and to about 0.03 electron. In our tests an imbalance of under 0.2 electron followed the gradient poorly.", "The gradient at Ni1 and Ni2 is less sure than the known error says. In our repeats of gradients over 0.3 × 10²¹ V/m² that passed our other checks, our DFT code's and VASP's sizes differed by over a quarter at 17 of 48 sites of Ni and 12 of 44 of Ir, against 4% of all others.", "At Ni1, Ni2 and Ga, a coarser mesh of k-points may change the gradient by up to a quarter, or by 0.04 × 10²¹ V/m² where it is small."]}, "run_times": {"this_property": ["Our DFT code, r²SCAN single point with electric field gradients (7 atoms, 5,324 k-points): 16 s on 16 vCPUs (AMD EPYC).", "Our DFT code, r²SCAN single point with electric field gradients (7 atoms, 2,048 k-points): 28 s on 4 vCPUs (AMD EPYC).", "Our DFT code, r²SCAN single point (7 atoms, 1,323 k-points): 24 s on 4 vCPUs (AMD EPYC).", "Together these used 7.7 vCPU-minutes."]}}